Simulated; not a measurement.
{"formula": "V2O5", "space_group": "Pmmn", "property": "an insulator's quasiparticle gap, as photoemission measures it", "method": {"name": "G₀W₀, starting from the crystal as relaxed in r²SCAN+rVV10", "program": "dft", "settings": {"start": "HSE06"}, "as_run": ["G₀W₀ from HSE06, by the DFT code, on the structure that r²SCAN+rVV10 relaxed in the DFT code, with the screening's full dependence on frequency and without spin–orbit coupling or phonons."], "by_quantity": ["band gap, least direct gap: G₀W₀ from HSE06"], "in_general": "One step of many-body perturbation theory corrects a starting functional's band edges for screened exchange and correlation. Excitons, phonons and spin–orbit coupling, which usually lower absorption edges, are left out. Started from r²SCAN it averaged 0.1 eV above 24 simple solids' measured gaps, and started from HSE06 0.3, scattering by 0.2. Those tests extrapolated the basis, where this calculation takes the DFT code's correction for it, and their errors needn't hold where compact d or f levels form a band edge. The DFT code calculates the quasiparticle levels. Our own scripts extrapolate them in k-points, apply the DFT code's correction for the incomplete basis, interpolate the corrections onto the crystal's denser bands, and for heavy atoms may estimate spin–orbit coupling from its effect in r²SCAN."}, "notes": ["G₀W₀ from HSE06, by the DFT code, on the structure that r²SCAN+rVV10 relaxed in the DFT code, with the screening's full dependence on frequency and without spin–orbit coupling or phonons."], "caution": "Some of these results are doubtful; see the notes after them.", "values": {"band_gap_by_G₀W₀_from_HSE06_in_eV": 3.55, "least_direct_gap_by_G₀W₀_from_HSE06_in_eV": 3.93, "excess_of_the_least_direct_gap_over_the_band_gap_by_G₀W₀_from_HSE06_in_eV": 0.38}, "structure": {"origin_choice": 2, "cell": {"a": 3.535, "b": 11.564, "c": 4.222}, "sites": [["V", "4e", 0.25, 0.1018, 0.1118], ["O", "2a", 0.25, 0.25, 1.0064], ["O", "4e", 0.25, 0.1032, 0.4852], ["O", "4e", 0.25, 0.5687, 0.9962]], "relaxed_in": "r²SCAN+rVV10", "starting_structure": "a measured one from the Crystallography Open Database"}, "notes_on_the_results": {"notes": ["Band gap by G₀W₀: 3.55 eV, indirect, from the zone-boundary point k = (0.5, 0, 0.5) to Γ. The least direct gap is 3.93 eV, at the zone-boundary point k = (0, 0, 0.5). Here k is in the reciprocal axes of the conventional cell.", "In HSE06, G₀W₀'s two edge states lie 3.27 eV apart. With bare exact exchange in place of HSE06's exchange and correlation they would lie 14.3 eV apart, so screening takes back 10.7 eV. The quasiparticles' weights Z are 0.75 at the top and 0.75 at the bottom.", "Convergence: 36 k-points, with the screening and the empty bands cut off at 100 eV, give an unconverged 3.77 eV between the final edge states. Extrapolating the mesh, from 16 and 36 points, changes that by −0.02 eV. The DFT code's own correction for the incomplete basis, taken from two further runs on that finer mesh, one without it and one with it and with the program's own choice of bands and screening cutoff, changes those states' separation by −0.20 eV. The numerical error is about ±0.25 eV, mostly from the basis. That error's share from the basis isn't measured for this crystal, but is taken as 40% of the correction, and at least 0.25 eV.", "The compact d levels of V converge very slowly with the basis in GW, so where they form a band edge, the gap rests on the DFT code's correction for that basis, and may be off by a few tenths of an eV. But its accuracy isn't established for V, where the error may be larger."], "on_the_method": {"caveats": ["The compact d levels of V converge very slowly with the basis in GW, so where they form a band edge, the gap rests on the DFT code's correction for that basis, and may be off by a few tenths of an eV. But its accuracy isn't established for V, where the error may be larger.", "The numerical error is about ±0.25 eV, mostly from the basis. That error's share from the basis isn't measured for this crystal, but is taken as 40% of the correction, and at least 0.25 eV."], "uncertainty_of_the_calculation": {"band gap": "0.25 eV"}}}, "run_times": {"this_calculation": ["G₀W₀@HSE06 quasiparticle energies with their ground state (14 atoms, 16 k-points, 448 bands, 100 eV screening cutoff): 97 s on 4 vCPUs (Intel Xeon).", "G₀W₀@HSE06 quasiparticle energies with their ground state (14 atoms, 36 k-points, 448 bands, 100 eV screening cutoff): 46 s on 16 vCPUs (Intel Xeon).", "G₀W₀@HSE06 quasiparticle energies without the basis correction, with their ground state (14 atoms, 36 k-points, 448 bands, 100 eV screening cutoff): 6.5 min on 4 vCPUs (Intel Xeon).", "G₀W₀@HSE06 quasiparticle energies with the basis correction, with their ground state (14 atoms, 36 k-points, 327 bands, 101 eV screening cutoff): 5.8 min on 4 vCPUs (Intel Xeon).", "r²SCAN+rVV10 single point with band energies (14 atoms, 48 k-points, bands at 16 k-points): 8 s on 4 vCPUs (AMD EPYC).", "Together these used 69 vCPU-minutes."]}}